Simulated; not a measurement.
{"formula": "BaPd3Si2", "space_group": "C2/m", "property": "Bader charges", "method": {"name": "r²SCAN, with Bader's analysis of the density", "program": "our DFT code", "known_error": "In our tests on over 100 crystals, our DFT code's and VASP's mean charges of an element differed by 0.01 e in the median, and by about 0.3 e at most, in perchlorates, where our DFT code's match a calculation with all the electrons."}, "notes": ["Sites are numbered by element in the order of the structure's list, and are given only where an element's atoms differ by 0.05 e or more.", "A Bader charge is not an oxidation state: in a salt it's usually smaller, and in an alloy it also counts how the atoms share the space.", "Our own script averages the atoms' charges, and gives any maximum of the density on a bond between two like atoms of a non-metal or metalloid to those atoms.", "Electrons between the atoms, as in an electride, count as an atom's unless the density has a maximum there."], "values": {"mean_charges_e": {"Ba": 1.23, "Pd": -0.6, "Si": 0.28}, "charges_of_unlike_sites_e": {"Pd1": -0.62, "Pd2": -0.52, "Pd3": -0.66, "Si1": 0.45, "Si2": 0.12}, "mean_basin_volumes_Å3": {"Ba": 25.3, "Pd": 19.1, "Si": 15.9}}, "structure": {"cell": {"a": 15.189, "b": 4.162, "c": 7.806, "beta": 111.85}, "sites": [["Ba", "4i", 0.1671, 0, 0.0741], ["Pd", "4i", 0.0312, 0, 0.3374], ["Pd", "4i", 0.3207, 0, 0.5783], ["Pd", "4i", 0.4054, 0, 0.3255], ["Si", "4i", 0.1671, 0, 0.6111], ["Si", "4i", 0.4835, 0, 0.8336]], "relaxed_in": "r²SCAN", "starting_structure": "a calculated one from the Alexandria database"}, "ground_state": {"method": "r²SCAN", "program": "our DFT code", "energy_above_hull_meV_per_atom": 60, "magnetic_order": "none"}, "run_times": {"this_property": ["Our DFT code, r²SCAN single point with Bader charges (12 atoms, 432 k-points): 26 s on 16 vCPUs (AMD EPYC)."]}}